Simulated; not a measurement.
{"formula": "AgInTeS", "space_group": "I2_12_12_1", "property": "refractive index and optical absorption", "method": {"name": "r²SCAN+rVV10 by independent particles, moved to HSE06's gap, without excitons, local fields, phonons or spin–orbit coupling", "program": "dft", "known_error": "In our tests on 54 crystals with direct gaps over 1.2 eV, it missed the refractive index measured below the gap by 3% on average, while Abbe numbers were about a quarter too high, and absorption near the edge was often only half the measured."}, "notes": ["If p, d or f levels of Te form a band edge, spin–orbit coupling mixes them, which can shrink the spread between polarisations.", "The onsets share the error of HSE06's gap. In our tests on 80 compounds of Cu or Ag, HSE06 missed the measured gap by 0.35 eV on average, and was usually too narrow.", "The remaining notes are on the crystal's structure and ground state.", "r²SCAN+rVV10 puts Cu's and Ag's filled d levels too high, so such a compound's gap is typically 0.6 to 1.1 eV too narrow, and can close.", "With spin–orbit coupling a gap in r²SCAN+rVV10 is usually too narrow, so it needn't be nearer the real one than the gap without."], "caution": "Some of these results are doubtful; see the notes after them.", "structure": {"cell": {"a": 6.017, "b": 6.318, "c": 11.949}, "sites": [["Ag", "4c", 0, 0.25, 0.0927], ["In", "4c", 0, 0.25, 0.6194], ["Te", "4a", 0.7733, 0, 0.25], ["S", "4b", 0.25, 0.975, 0]], "relaxed_in": "r²SCAN+rVV10", "starting_structure": "a calculated one, made by putting other elements into a structure from the Materials Project or the Crystallography Open Database and relaxing it with the learned potential PET-OMat"}, "values": {"refractive_index_at_long_wavelengths": 2.78, "electronic_permittivity": 7.7, "refractive_index_at_589_nm": 3.05, "refractive_index_at_589_nm_by_polarisation": {"along a": 3.06, "along b": 3.09, "along c": 3.0}, "birefringence_at_long_wavelengths": 0.02, "birefringence_at_589_nm": 0.095, "abbe_number": null, "onset_of_direct_absorption_at_1_per_μm_eV": 1.24, "onset_above_band_gap_eV": 0.04, "onset_of_direct_absorption_at_10_per_μm_eV": 2.45, "direct_absorption_at_589_nm_per_μm": 6.4, "efficiency_of_an_ideal_solar_cell_0.5_μm_thick_by_direct_absorption_percent": 31.3}, "ground_state": {"method": "r²SCAN+rVV10", "program": "dft", "energy_above_hull_meV_per_atom": 44, "magnetic_order": "none"}, "notes_on_the_results": {"notes": ["Every transition is moved up by 0.48 eV, which makes the least direct gap 1.20 eV, as in HSE06. That is also its band gap.", "The transition across r²SCAN+rVV10's least direct gap, at Γ, is allowed: its Kane energy 2|p|²/m is 4.62 eV, as a mean over polarisations (7.2 along a, 0.00 along b and 6.6 along c). That is summed over the 2 transitions within about 0.03 eV of the lowest. Another strong transition lies only 0.14 eV higher, and isn't counted.", "Some polarisation reaches 1 per μm at 1.22 eV, and at 1.36 eV all of them do, a spread of 0.14 eV. By axis, it is first reached at 1.22 eV along a, 1.36 eV along b and 1.23 eV along c.", "Up to 8 eV, the mean ε₂, smoothed, has peaks of 5.7 at 3.4 eV, 8.3 at 4.5 eV and 9.4 at 6.5 eV.", "Light of 589 nm lies above the direct gap, so the index there is the real part of a complex one, which we haven't tested and which can change fast with the wavelength. The mean index rises by 0.3498 from 656 to 486 nm, for an Abbe number of 5.9, which doesn't count, since the crystal absorbs at or near those wavelengths.", "Sunlight (AM1.5G) offers 40.0 mA/cm² above the band gap of 1.20 eV, of which a film 500 nm thick on a mirror, with no reflection at its front, absorbs 37.5. With only the radiative loss of a perfect absorber with that gap, a film's efficiency would be 31.3%.", "Spin–orbit coupling, which is left out, narrows the least direct gap by 0.14 eV, and may move the onsets by as much."]}, "run_times": {"this_property": ["HSE06 single point with band energies (8 atoms, 75 k-points, bands at 4 k-points): 29 s on 16 vCPUs (AMD EPYC).", "HSE06 single point (8 atoms, 75 k-points): 45 s on 16 vCPUs (AMD EPYC).", "r²SCAN+rVV10 single point with independent-particle optics, 2 runs (8 atoms, 147 k-points): 35 s (1 k-point for the optics, 13 empty bands) and 2.9 min (41 empty bands) on 4 vCPUs (AMD EPYC).", "Together these used 34 vCPU-minutes."]}}